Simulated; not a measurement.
{"material": "amorphous Ta₀.₆Si₀.₄O₂.₃ on 4H-SiC", "family": "amorphous insulators on GaN and silicon carbide", "design": {"channel": "4H-SiC", "host": "Ta", "guest": "Si", "share": 0.4, "nitrogen": 0}, "what": "one periodic stack of amorphous Ta₀.₆Si₀.₄O₂.₃ and 4H-SiC(0001), with two interfaces", "formula": "Ta18C120H24O81Si132", "method": "Quenched from the melt with the learned potential PET-MAD, and partly relaxed in r²SCAN with the channel's inner planes held. The barriers use this stack's line-up, HSE06 edges for the channel, and dielectric-dependent PBE0 edges for the vibrating glass. The channel is two mirrored halves, whose backs are capped with hydrogen and face each other across a gap.", "check_against_measurements": {"summary": "Barriers for holes were compared with 18 photoemission values from three groups, mostly of simple oxides on GaN. A change of insulator within one group's values was 0.63 eV off, against 1.03 eV for predicting no change, but among the metal oxides alone it was hardly better than predicting no change. Barriers for electrons failed the same check (1.6 eV off, no better than no change), and oxynitrides, the interface's own dipole and the other properties are unchecked.", "properties": {"barrier for holes": {"bar": "missed, with an error in a change of 0.63 eV, where 0.5 was allowed and predicting no change gives 1.03", "least_change_taken_as_resolved": "0.65 eV"}}, "failed": {"barrier for electrons": "an error in a change of 1.63 eV, against a bar of 0.50 and 1.60 for predicting no change"}}, "known_limit": "Against 12 measured cases on GaN and SiC, ten of this method's conduction edges were within about 0.8 eV, as often high as low. MgO's was about 3 eV too low, and that of an oxide of Al and Ti 1.5 eV too high. So a change in the barrier for electrons between insulators was no better than predicting none.", "caveats": ["By our own rule, a cell is partly crystallised if its cations' strongest Bragg peak is over half a perfect crystal's. Glassy ones have 0.15 to 0.4 of it, and some lie between.", "The hybrid's gaps of these glasses can miss those of real films by about 2 eV either way. Silica's is 9.9 eV against a measured 8.9 (Afanas'ev and Stesmans, 2000), and MgO's barriers on GaN are 2.3 eV for holes and 0.1 for electrons, against a measured 1.2 and 2.8 (Supardan and colleagues, 2019)."], "quench_ps": 13.8, "partly_crystallised": false, "strongest_bragg_peak_of_the_cations": 0.264, "barriers_ev": {"electrons": 0.917, "holes": 2.322}, "r2scan_gap_at_one_k_point_ev": 1.366, "largest_force_left_ev_angstrom": 0.129, "structure_from_learned_potential": {"lattice_angstrom": [[9.228, 5.328, 0.0], [-9.228, 5.328, 0.0], [0.0, 0.0, 47.207]], "sites_fractional": [["Si", 0.9997, 0.5026, 0.5791], ["Si", 0.1645, 0.8361, 0.5791], ["Si", 0.9991, 0.0036, 0.5815], ["Si", 0.1618, 0.332, 0.5824], ["Si", 0.3293, 0.6682, 0.5823], ["Si", 0.3408, 0.1758, 0.5829], ["Si", 0.5042, 0.5025, 0.5808], ["Si", 0.6675, 0.8354, 0.5802], ["Si", 0.5044, 0.0041, 0.5812], ["Si", 0.6689, 0.3345, 0.5797], ["Si", 0.8331, 0.6744, 0.5808], ["Si", 0.8325, 0.1657, 0.5787], ["C", 0.1672, 0.6696, 0.5665], ["C", 0.3354, 0.0043, 0.5689], ["C", 0.1691, 0.1692, 0.5689], ["C", 0.3322, 0.501, 0.5698], ["C", 0.4978, 0.8334, 0.5685], ["C", 0.5031, 0.3365, 0.5668], ["C", 0.666, 0.669, 0.5666], ["C", 0.8339, 0.0009, 0.5663], ["C", 0.6676, 0.1683, 0.5662], ["C", 0.8334, 0.5049, 0.5677], ["C", 0.0002, 0.8384, 0.5669], ["C", 0.9996, 0.335, 0.5669], ["Si", 0.1672, 0.6672, 0.5269], ["Si", 0.3339, 0.0014, 0.5279], ["Si", 0.1673, 0.1671, 0.5281], ["Si", 0.3329, 0.5001, 0.5282], ["Si", 0.4992, 0.833, 0.5278], ["Si", 0.5003, 0.3337, 0.5272], ["Si", 0.6665, 0.6668, 0.5271], ["Si", 0.8336, 0.9999, 0.5269], ["Si", 0.6665, 0.1667, 0.5268], ["Si", 0.833, 0.501, 0.5273], ["Si", 0.9997, 0.8344, 0.5271], ["Si", 0.0002, 0.3335, 0.5271], ["C", 0.1667, 0.5, 0.514], ["C", 0.3333, 0.8333, 0.514], ["C", 0.1667, 1.0, 0.514], ["C", 0.3333, 0.3333, 0.514], ["C", 0.5, 0.6667, 0.514], ["C", 0.5, 0.1667, 0.514], ["C", 0.6667, 0.5, 0.514], ["C", 0.8333, 0.8333, 0.514], ["C", 0.6667, 1.0, 0.514], ["C", 0.8333, 0.3333, 0.514], ["C", 0.0, 0.6667, 0.514], ["C", 0.0, 0.1667, 0.514], ["Si", 0.1667, 0.5, 0.4738], ["Si", 0.3333, 0.8333, 0.4738], ["Si", 0.1667, 1.0, 0.4738], ["Si", 0.3333, 0.3333, 0.4738], ["Si", 0.5, 0.6667, 0.4738], ["Si", 0.5, 0.1667, 0.4738], ["Si", 0.6667, 0.5, 0.4738], ["Si", 0.8333, 0.8333, 0.4738], ["Si", 0.6667, 1.0, 0.4738], ["Si", 0.8333, 0.3333, 0.4738], ["Si", 0.0, 0.6667, 0.4738], ["Si", 0.0, 0.1667, 0.4738], ["C", 0.1667, 0.6667, 0.4605], ["C", 0.3333, 0.0, 0.4605], ["C", 0.1667, 0.1667, 0.4605], ["C", 0.3333, 0.5, 0.4605], ["C", 0.5, 0.8333, 0.4605], ["C", 0.5, 0.3333, 0.4605], ["C", 0.6667, 0.6667, 0.4605], ["C", 0.8333, 0.0, 0.4605], ["C", 0.6667, 0.1667, 0.4605], ["C", 0.8333, 0.5, 0.4605], ["C", 0.0, 0.8333, 0.4605], ["C", 0.0, 0.3333, 0.4605], ["Si", 0.1667, 0.6667, 0.4205], ["Si", 0.3333, 0.0, 0.4205], ["Si", 0.1667, 0.1667, 0.4205], ["Si", 0.3333, 0.5, 0.4205], ["Si", 0.5, 0.8333, 0.4205], ["Si", 0.5, 0.3333, 0.4205], ["Si", 0.6667, 0.6667, 0.4205], ["Si", 0.8333, 0.0, 0.4205], ["Si", 0.6667, 0.1667, 0.4205], ["Si", 0.8333, 0.5, 0.4205], ["Si", 0.0, 0.8333, 0.4205], ["Si", 0.0, 0.3333, 0.4205], ["C", 1.0, 0.5, 0.4073], ["C", 0.1667, 0.8333, 0.4073], ["C", 0.0, 0.0, 0.4073], ["C", 0.1667, 0.3333, 0.4073], ["C", 0.3333, 0.6667, 0.4073], ["C", 0.3333, 0.1667, 0.4073], ["C", 0.5, 0.5, 0.4073], ["C", 0.6667, 0.8333, 0.4073], ["C", 0.5, 1.0, 0.4073], ["C", 0.6667, 0.3333, 0.4073], ["C", 0.8333, 0.6667, 0.4073], ["C", 0.8333, 0.1667, 0.4073], ["Si", 1.0, 0.5, 0.3672], ["Si", 0.1667, 0.8333, 0.3672], ["Si", 0.0, 0.0, 0.3672], ["Si", 0.1667, 0.3333, 0.3672], ["Si", 0.3333, 0.6667, 0.3672], ["Si", 0.3333, 0.1667, 0.3672], ["Si", 0.5, 0.5, 0.3672], ["Si", 0.6667, 0.8333, 0.3672], ["Si", 0.5, 1.0, 0.3672], ["Si", 0.6667, 0.3333, 0.3672], ["Si", 0.8333, 0.6667, 0.3672], ["Si", 0.8333, 0.1667, 0.3672], ["C", 0.1667, 0.6667, 0.3538], ["C", 0.3333, 0.0, 0.3538], ["C", 0.1667, 0.1667, 0.3538], ["C", 0.3333, 0.5, 0.3538], ["C", 0.5, 0.8333, 0.3538], ["C", 0.5, 0.3333, 0.3538], ["C", 0.6667, 0.6667, 0.3538], ["C", 0.8333, 0.0, 0.3538], ["C", 0.6667, 0.1667, 0.3538], ["C", 0.8333, 0.5, 0.3538], ["C", 0.0, 0.8333, 0.3538], ["C", 0.0, 0.3333, 0.3538], ["H", 0.1667, 0.6667, 0.3311], ["H", 0.3333, 0.0, 0.3311], ["H", 0.1667, 0.1667, 0.3311], ["H", 0.3333, 0.5, 0.3311], ["H", 0.5, 0.8333, 0.3311], ["H", 0.5, 0.3333, 0.3311], ["H", 0.6667, 0.6667, 0.3311], ["H", 0.8333, 0.0, 0.3311], ["H", 0.6667, 0.1667, 0.3311], ["H", 0.8333, 0.5, 0.3311], ["H", 0.0, 0.8333, 0.3311], ["H", 0.0, 0.3333, 0.3311], ["Si", 0.0045, 0.5021, 0.9989], ["Si", 0.1655, 0.8401, 0.0004], ["Si", 0.9928, 0.9993, 0.9995], ["Si", 0.166, 0.3341, 0.9984], ["Si", 0.3301, 0.6695, 0.9989], ["Si", 0.3356, 0.1707, 0.0013], ["Si", 0.5015, 0.4965, 0.9982], ["Si", 0.6673, 0.8383, 0.0002], ["Si", 0.5007, 0.0008, 0.0077], ["Si", 0.6672, 0.3349, 0.0013], ["Si", 0.8355, 0.6681, 0.9981], ["Si", 0.8373, 0.167, 0.0005], ["C", 0.1666, 0.6721, 0.0131], ["C", 0.3349, 0.0032, 0.0142], ["C", 0.1653, 0.1663, 0.0122], ["C", 0.3351, 0.5019, 0.0116], ["C", 0.4976, 0.8323, 0.0138], ["C", 0.5013, 0.335, 0.0148], ["C", 0.6662, 0.6671, 0.0114], ["C", 0.8317, 0.0007, 0.015], ["C", 0.6688, 0.1679, 0.0135], ["C", 0.8356, 0.5012, 0.0124], ["C", 0.9977, 0.8347, 0.0132], ["C", 0.0017, 0.3349, 0.0134], ["Si", 0.166, 0.6671, 0.053], ["Si", 0.333, 0.0004, 0.0545], ["Si", 0.1659, 0.167, 0.0528], ["Si", 0.3335, 0.4999, 0.0524], ["Si", 0.4993, 0.8321, 0.0541], ["Si", 0.5002, 0.3346, 0.0539], ["Si", 0.6668, 0.6664, 0.0524], ["Si", 0.8337, 0.0001, 0.0538], ["Si", 0.6678, 0.1674, 0.0542], ["Si", 0.8342, 0.501, 0.0528], ["Si", 0.9987, 0.8329, 0.053], ["Si", 0.001, 0.3337, 0.0531], ["C", 0.1667, 0.5, 0.0666], ["C", 0.3333, 0.8333, 0.0666], ["C", 0.1667, 1.0, 0.0666], ["C", 0.3333, 0.3333, 0.0666], ["C", 0.5, 0.6667, 0.0666], ["C", 0.5, 0.1667, 0.0666], ["C", 0.6667, 0.5, 0.0666], ["C", 0.8333, 0.8333, 0.0666], ["C", 0.6667, 1.0, 0.0666], ["C", 0.8333, 0.3333, 0.0666], ["C", 0.0, 0.6667, 0.0666], ["C", 0.0, 0.1667, 0.0666], ["Si", 0.1667, 0.5, 0.1067], ["Si", 0.3333, 0.8333, 0.1067], ["Si", 0.1667, 1.0, 0.1067], ["Si", 0.3333, 0.3333, 0.1067], ["Si", 0.5, 0.6667, 0.1067], ["Si", 0.5, 0.1667, 0.1067], ["Si", 0.6667, 0.5, 0.1067], ["Si", 0.8333, 0.8333, 0.1067], ["Si", 0.6667, 1.0, 0.1067], ["Si", 0.8333, 0.3333, 0.1067], ["Si", 0.0, 0.6667, 0.1067], ["Si", 0.0, 0.1667, 0.1067], ["C", 0.1667, 0.6667, 0.12], ["C", 0.3333, 0.0, 0.12], ["C", 0.1667, 0.1667, 0.12], ["C", 0.3333, 0.5, 0.12], ["C", 0.5, 0.8333, 0.12], ["C", 0.5, 0.3333, 0.12], ["C", 0.6667, 0.6667, 0.12], ["C", 0.8333, 0.0, 0.12], ["C", 0.6667, 0.1667, 0.12], ["C", 0.8333, 0.5, 0.12], ["C", 0.0, 0.8333, 0.12], ["C", 0.0, 0.3333, 0.12], ["Si", 0.1667, 0.6667, 0.16], ["Si", 0.3333, 0.0, 0.16], ["Si", 0.1667, 0.1667, 0.16], ["Si", 0.3333, 0.5, 0.16], ["Si", 0.5, 0.8333, 0.16], ["Si", 0.5, 0.3333, 0.16], ["Si", 0.6667, 0.6667, 0.16], ["Si", 0.8333, 0.0, 0.16], ["Si", 0.6667, 0.1667, 0.16], ["Si", 0.8333, 0.5, 0.16], ["Si", 0.0, 0.8333, 0.16], ["Si", 0.0, 0.3333, 0.16], ["C", 1.0, 0.5, 0.1732], ["C", 0.1667, 0.8333, 0.1732], ["C", 0.0, 0.0, 0.1732], ["C", 0.1667, 0.3333, 0.1732], ["C", 0.3333, 0.6667, 0.1732], ["C", 0.3333, 0.1667, 0.1732], ["C", 0.5, 0.5, 0.1732], ["C", 0.6667, 0.8333, 0.1732], ["C", 0.5, 1.0, 0.1732], ["C", 0.6667, 0.3333, 0.1732], ["C", 0.8333, 0.6667, 0.1732], ["C", 0.8333, 0.1667, 0.1732], ["Si", 1.0, 0.5, 0.2133], ["Si", 0.1667, 0.8333, 0.2133], ["Si", 0.0, 0.0, 0.2133], ["Si", 0.1667, 0.3333, 0.2133], ["Si", 0.3333, 0.6667, 0.2133], ["Si", 0.3333, 0.1667, 0.2133], ["Si", 0.5, 0.5, 0.2133], ["Si", 0.6667, 0.8333, 0.2133], ["Si", 0.5, 1.0, 0.2133], ["Si", 0.6667, 0.3333, 0.2133], ["Si", 0.8333, 0.6667, 0.2133], ["Si", 0.8333, 0.1667, 0.2133], ["C", 0.1667, 0.6667, 0.2267], ["C", 0.3333, 0.0, 0.2267], ["C", 0.1667, 0.1667, 0.2267], ["C", 0.3333, 0.5, 0.2267], ["C", 0.5, 0.8333, 0.2267], ["C", 0.5, 0.3333, 0.2267], ["C", 0.6667, 0.6667, 0.2267], ["C", 0.8333, 0.0, 0.2267], ["C", 0.6667, 0.1667, 0.2267], ["C", 0.8333, 0.5, 0.2267], ["C", 0.0, 0.8333, 0.2267], ["C", 0.0, 0.3333, 0.2267], ["H", 0.1667, 0.6667, 0.2494], ["H", 0.3333, 0.0, 0.2494], ["H", 0.1667, 0.1667, 0.2494], ["H", 0.3333, 0.5, 0.2494], ["H", 0.5, 0.8333, 0.2494], ["H", 0.5, 0.3333, 0.2494], ["H", 0.6667, 0.6667, 0.2494], ["H", 0.8333, 0.0, 0.2494], ["H", 0.6667, 0.1667, 0.2494], ["H", 0.8333, 0.5, 0.2494], ["H", 0.0, 0.8333, 0.2494], ["H", 0.0, 0.3333, 0.2494], ["Si", 0.2628, 0.2626, 0.6915], ["O", 0.8365, 0.7018, 0.6147], ["O", 0.3522, 0.8356, 0.8198], ["O", 0.1488, 0.821, 0.6143], ["O", 0.3603, 0.9638, 0.9263], ["Si", 0.7708, 0.6478, 0.7327], ["Ta", 0.3563, 0.4723, 0.883], ["O", 0.1785, 0.8885, 0.9677], ["O", 0.8383, 0.5585, 0.85], ["O", 0.7326, 0.7691, 0.7195], ["O", 0.0595, 0.0576, 0.8671], ["O", 0.1717, 0.8797, 0.776], ["Ta", 0.3097, 0.786, 0.8576], ["O", 0.2329, 0.2836, 0.8961], ["O", 0.3039, 0.3109, 0.7243], ["O", 0.2195, 0.0881, 0.6904], ["Ta", 0.2555, 0.9364, 0.6957], ["O", 0.259, 0.8311, 0.6657], ["O", 0.9513, 0.2558, 0.7829], ["O", 0.4398, 0.1447, 0.7977], ["O", 0.902, 0.7326, 0.7555], ["O", 0.4436, 0.0202, 0.7086], ["O", 0.6703, 0.3233, 0.6147], ["O", 0.1654, 0.3423, 0.9638], ["O", 0.1173, 0.7378, 0.8602], ["Ta", 0.5267, 0.3621, 0.6419], ["O", 0.3992, 0.3499, 0.6704], ["O", 0.6563, 0.247, 0.8796], ["O", 0.7848, 0.8222, 0.9244], ["O", 0.6257, 0.5184, 0.7467], ["O", 0.8814, 0.0138, 0.6618], ["Si", 0.5046, 0.3128, 0.9524], ["Ta", 0.3784, 0.2898, 0.8168], ["Ta", 0.6726, 0.1615, 0.6414], ["O", 0.2515, 0.4911, 0.7578], ["Ta", 0.643, 0.9035, 0.7565], ["O", 0.8716, 0.2709, 0.6587], ["Ta", 0.8664, 0.7014, 0.9226], ["O", 0.4417, 0.9565, 0.8752], ["O", 0.527, 0.824, 0.7088], ["Si", 0.1006, 0.1182, 0.899], ["O", 0.5307, 0.022, 0.6155], ["Si", 0.583, 0.9956, 0.703], ["O", 0.9192, 0.7752, 0.6673], ["O", 0.3575, 0.1817, 0.967], ["Si", 0.0404, 0.0183, 0.8339], ["O", 0.8434, 0.6676, 0.9638], ["O", 0.8461, 0.9745, 0.7649], ["Si", 0.5931, 0.7218, 0.6979], ["Si", 0.8632, 0.6055, 0.6747], ["Si", 0.9583, 0.7293, 0.8555], ["O", 0.8348, 0.1575, 0.9666], ["Ta", 0.6719, 0.4275, 0.8712], ["O", 0.9074, 0.773, 0.8834], ["Ta", 0.9903, 0.2002, 0.6461], ["O", 0.0497, 0.5999, 0.7652], ["O", 0.4048, 0.3864, 0.7833], ["O", 0.0013, 0.5871, 0.6659], ["O", 0.9917, 0.3701, 0.7241], ["Si", 0.8603, 0.0837, 0.7908], ["O", 0.3711, 0.2051, 0.6169], ["Ta", 0.8159, 0.8353, 0.6413], ["O", 0.0093, 0.5162, 0.6137], ["Ta", 0.053, 0.4228, 0.7581], ["O", 0.0299, 0.5058, 0.9653], ["Ta", 0.4284, 0.4906, 0.7465], ["O", 0.6625, 0.0483, 0.9218], ["O", 0.3226, 0.6771, 0.9649], ["O", 0.1286, 0.2669, 0.6762], ["O", 0.5423, 0.5001, 0.8813], ["O", 0.1378, 0.808, 0.7237], ["O", 0.3656, 0.5471, 0.9191], ["O", 0.984, 0.8445, 0.8307], ["O", 0.827, 0.1595, 0.6134], ["O", 0.0976, 0.4857, 0.9084], ["O", 0.9623, 0.9957, 0.9659], ["O", 0.9281, 0.0584, 0.8194], ["O", 0.1992, 0.109, 0.8195], ["O", 0.6623, 0.8636, 0.967], ["O", 0.5216, 0.4971, 0.6151], ["O", 0.7599, 0.5136, 0.9084], ["O", 0.7088, 0.5006, 0.6596], ["O", 0.9833, 0.0053, 0.6163], ["Ta", 0.1859, 0.5059, 0.941], ["O", 0.4661, 0.567, 0.7081], ["O", 0.5073, 0.462, 0.9636], ["Ta", 0.5358, 0.0952, 0.9065], ["O", 0.9631, 0.1144, 0.914], ["O", 0.553, 0.213, 0.6609], ["O", 0.3442, 0.6382, 0.8653], ["O", 0.0683, 0.7599, 0.9231], ["O", 0.6801, 0.8388, 0.6143], ["Si", 0.0595, 0.7488, 0.7549], ["Ta", 0.3628, 0.9555, 0.7886], ["O", 0.8345, 0.5858, 0.7088], ["O", 0.5488, 0.3462, 0.8387], ["O", 0.6295, 0.0234, 0.6707], ["Ta", 0.8143, 0.0022, 0.9409], ["O", 0.6477, 0.3198, 0.967], ["O", 0.1595, 0.0336, 0.9188], ["O", 0.5055, 0.2562, 0.9208], ["O", 0.5339, 0.7013, 0.7615], ["O", 0.3225, 0.3879, 0.8422], ["O", 0.3022, 0.6676, 0.6176], ["Si", 0.1944, 0.9175, 0.9338], ["O", 0.1323, 0.3154, 0.6168], ["Ta", 0.1444, 0.6753, 0.6363], ["O", 0.6954, 0.0619, 0.7288], ["O", 0.6824, 0.0142, 0.7925], ["O", 0.6452, 0.7388, 0.6659], ["O", 0.4569, 0.9149, 0.7615]]}, "structure_after_r2scan": {"lattice_angstrom": [[9.228, 5.328, 0.0], [-9.228, 5.328, 0.0], [0.0, 0.0, 47.207]], "sites_fractional": [["Si", 0.9989, 0.5006, 0.5789], ["Si", 0.1637, 0.8335, 0.579], ["Si", 0.998, 0.0012, 0.5813], ["Si", 0.161, 0.3296, 0.5822], ["Si", 0.329, 0.6661, 0.582], ["Si", 0.3396, 0.1731, 0.5825], ["Si", 0.5037, 0.5002, 0.5806], ["Si", 0.6665, 0.8329, 0.5799], ["Si", 0.5037, 0.0016, 0.5808], ["Si", 0.6682, 0.3322, 0.5794], ["Si", 0.8325, 0.672, 0.5804], ["Si", 0.8316, 0.1637, 0.5784], ["C", 0.1666, 0.6678, 0.5663], ["C", 0.3345, 0.0019, 0.5689], ["C", 0.1681, 0.1671, 0.5688], ["C", 0.3316, 0.4989, 0.5697], ["C", 0.4975, 0.8316, 0.5683], ["C", 0.5024, 0.3344, 0.5666], ["C", 0.6652, 0.6669, 0.5665], ["C", 0.833, 0.9989, 0.5662], ["C", 0.6668, 0.1664, 0.566], ["C", 0.8326, 0.5028, 0.5675], ["C", 1.0, 0.8365, 0.5669], ["C", 0.999, 0.3333, 0.5669], ["Si", 0.1671, 0.6669, 0.5269], ["Si", 0.3337, 0.0008, 0.5279], ["Si", 0.1671, 0.1666, 0.5281], ["Si", 0.3328, 0.4997, 0.5282], ["Si", 0.4991, 0.8326, 0.5277], ["Si", 0.5003, 0.3334, 0.5272], ["Si", 0.6663, 0.6665, 0.5271], ["Si", 0.8334, 0.9994, 0.5269], ["Si", 0.6664, 0.1664, 0.5267], ["Si", 0.8328, 0.5006, 0.5273], ["Si", 0.9998, 0.8342, 0.5271], ["Si", 0.0001, 0.3332, 0.5271], ["C", 0.1667, 0.5, 0.514], ["C", 0.3333, 0.8333, 0.514], ["C", 0.1667, 1.0, 0.514], ["C", 0.3333, 0.3333, 0.514], ["C", 0.5, 0.6667, 0.514], ["C", 0.5, 0.1667, 0.514], ["C", 0.6667, 0.5, 0.514], ["C", 0.8333, 0.8333, 0.514], ["C", 0.6667, 1.0, 0.514], ["C", 0.8333, 0.3333, 0.514], ["C", 0.0, 0.6667, 0.514], ["C", 0.0, 0.1667, 0.514], ["Si", 0.1667, 0.5, 0.4738], ["Si", 0.3333, 0.8333, 0.4738], ["Si", 0.1667, 1.0, 0.4738], ["Si", 0.3333, 0.3333, 0.4738], ["Si", 0.5, 0.6667, 0.4738], ["Si", 0.5, 0.1667, 0.4738], ["Si", 0.6667, 0.5, 0.4738], ["Si", 0.8333, 0.8333, 0.4738], ["Si", 0.6667, 1.0, 0.4738], ["Si", 0.8333, 0.3333, 0.4738], ["Si", 0.0, 0.6667, 0.4738], ["Si", 0.0, 0.1667, 0.4738], ["C", 0.1667, 0.6667, 0.4605], ["C", 0.3333, 0.0, 0.4605], ["C", 0.1667, 0.1667, 0.4605], ["C", 0.3333, 0.5, 0.4605], ["C", 0.5, 0.8333, 0.4605], ["C", 0.5, 0.3333, 0.4605], ["C", 0.6667, 0.6667, 0.4605], ["C", 0.8333, 0.0, 0.4605], ["C", 0.6667, 0.1667, 0.4605], ["C", 0.8333, 0.5, 0.4605], ["C", 0.0, 0.8333, 0.4605], ["C", 0.0, 0.3333, 0.4605], ["Si", 0.1667, 0.6667, 0.4205], ["Si", 0.3333, 0.0, 0.4205], ["Si", 0.1667, 0.1667, 0.4205], ["Si", 0.3333, 0.5, 0.4205], ["Si", 0.5, 0.8333, 0.4205], ["Si", 0.5, 0.3333, 0.4205], ["Si", 0.6667, 0.6667, 0.4205], ["Si", 0.8333, 0.0, 0.4205], ["Si", 0.6667, 0.1667, 0.4205], ["Si", 0.8333, 0.5, 0.4205], ["Si", 0.0, 0.8333, 0.4205], ["Si", 0.0, 0.3333, 0.4205], ["C", 1.0, 0.5, 0.4073], ["C", 0.1667, 0.8333, 0.4073], ["C", 0.0, 0.0, 0.4073], ["C", 0.1667, 0.3333, 0.4073], ["C", 0.3333, 0.6667, 0.4073], ["C", 0.3333, 0.1667, 0.4073], ["C", 0.5, 0.5, 0.4073], ["C", 0.6667, 0.8333, 0.4073], ["C", 0.5, 1.0, 0.4073], ["C", 0.6667, 0.3333, 0.4073], ["C", 0.8333, 0.6667, 0.4073], ["C", 0.8333, 0.1667, 0.4073], ["Si", 1.0, 0.5, 0.3672], ["Si", 0.1667, 0.8333, 0.3672], ["Si", 0.0, 0.0, 0.3672], ["Si", 0.1667, 0.3333, 0.3672], ["Si", 0.3333, 0.6667, 0.3672], ["Si", 0.3333, 0.1667, 0.3672], ["Si", 0.5, 0.5, 0.3672], ["Si", 0.6667, 0.8333, 0.3672], ["Si", 0.5, 1.0, 0.3672], ["Si", 0.6667, 0.3333, 0.3672], ["Si", 0.8333, 0.6667, 0.3672], ["Si", 0.8333, 0.1667, 0.3672], ["C", 0.1667, 0.6667, 0.3538], ["C", 0.3333, 0.0, 0.3538], ["C", 0.1667, 0.1667, 0.3538], ["C", 0.3333, 0.5, 0.3538], ["C", 0.5, 0.8333, 0.3538], ["C", 0.5, 0.3333, 0.3538], ["C", 0.6667, 0.6667, 0.3538], ["C", 0.8333, 0.0, 0.3538], ["C", 0.6667, 0.1667, 0.3538], ["C", 0.8333, 0.5, 0.3538], ["C", 0.0, 0.8333, 0.3538], ["C", 0.0, 0.3333, 0.3538], ["H", 0.1667, 0.6667, 0.3311], ["H", 0.3333, 0.0, 0.3311], ["H", 0.1667, 0.1667, 0.3311], ["H", 0.3333, 0.5, 0.3311], ["H", 0.5, 0.8333, 0.3311], ["H", 0.5, 0.3333, 0.3311], ["H", 0.6667, 0.6667, 0.3311], ["H", 0.8333, 0.0, 0.3311], ["H", 0.6667, 0.1667, 0.3311], ["H", 0.8333, 0.5, 0.3311], ["H", 0.0, 0.8333, 0.3311], ["H", 0.0, 0.3333, 0.3311], ["Si", 0.0046, 0.4985, 0.9978], ["Si", 0.1645, 0.8367, 0.0006], ["Si", 0.9921, 0.9965, 0.9994], ["Si", 0.167, 0.3313, 0.9992], ["Si", 0.3303, 0.6662, 0.9989], ["Si", 0.3346, 0.1675, 0.0012], ["Si", 0.5022, 0.4936, 0.9983], ["Si", 0.6665, 0.835, 0.0001], ["Si", 0.5001, 0.9987, 0.0075], ["Si", 0.6662, 0.3313, 0.001], ["Si", 0.8358, 0.6658, 0.9982], ["Si", 0.8357, 0.1635, 0.0001], ["C", 0.1658, 0.6685, 0.0126], ["C", 0.3339, 0.0003, 0.0142], ["C", 0.1648, 0.1636, 0.0123], ["C", 0.3357, 0.4996, 0.0117], ["C", 0.497, 0.83, 0.0135], ["C", 0.5008, 0.3321, 0.0148], ["C", 0.6665, 0.6648, 0.0113], ["C", 0.8309, 0.9983, 0.0148], ["C", 0.6686, 0.1657, 0.0136], ["C", 0.8359, 0.4982, 0.0118], ["C", 0.9975, 0.8327, 0.0133], ["C", 0.0012, 0.3322, 0.0129], ["Si", 0.1656, 0.6663, 0.0528], ["Si", 0.3331, 0.0, 0.0544], ["Si", 0.1658, 0.1664, 0.0528], ["Si", 0.3338, 0.4997, 0.0524], ["Si", 0.4991, 0.8319, 0.0541], ["Si", 0.5001, 0.334, 0.0538], ["Si", 0.6669, 0.6661, 0.0523], ["Si", 0.8335, 0.9996, 0.0537], ["Si", 0.6676, 0.1668, 0.0542], ["Si", 0.8344, 0.5003, 0.0525], ["Si", 0.9985, 0.8326, 0.053], ["Si", 0.0006, 0.3331, 0.0528], ["C", 0.1667, 0.5, 0.0666], ["C", 0.3333, 0.8333, 0.0666], ["C", 0.1667, 1.0, 0.0666], ["C", 0.3333, 0.3333, 0.0666], ["C", 0.5, 0.6667, 0.0666], ["C", 0.5, 0.1667, 0.0666], ["C", 0.6667, 0.5, 0.0666], ["C", 0.8333, 0.8333, 0.0666], ["C", 0.6667, 1.0, 0.0666], ["C", 0.8333, 0.3333, 0.0666], ["C", 0.0, 0.6667, 0.0666], ["C", 0.0, 0.1667, 0.0666], ["Si", 0.1667, 0.5, 0.1067], ["Si", 0.3333, 0.8333, 0.1067], ["Si", 0.1667, 1.0, 0.1067], ["Si", 0.3333, 0.3333, 0.1067], ["Si", 0.5, 0.6667, 0.1067], ["Si", 0.5, 0.1667, 0.1067], ["Si", 0.6667, 0.5, 0.1067], ["Si", 0.8333, 0.8333, 0.1067], ["Si", 0.6667, 1.0, 0.1067], ["Si", 0.8333, 0.3333, 0.1067], ["Si", 0.0, 0.6667, 0.1067], ["Si", 0.0, 0.1667, 0.1067], ["C", 0.1667, 0.6667, 0.12], ["C", 0.3333, 0.0, 0.12], ["C", 0.1667, 0.1667, 0.12], ["C", 0.3333, 0.5, 0.12], ["C", 0.5, 0.8333, 0.12], ["C", 0.5, 0.3333, 0.12], ["C", 0.6667, 0.6667, 0.12], ["C", 0.8333, 0.0, 0.12], ["C", 0.6667, 0.1667, 0.12], ["C", 0.8333, 0.5, 0.12], ["C", 0.0, 0.8333, 0.12], ["C", 0.0, 0.3333, 0.12], ["Si", 0.1667, 0.6667, 0.16], ["Si", 0.3333, 0.0, 0.16], ["Si", 0.1667, 0.1667, 0.16], ["Si", 0.3333, 0.5, 0.16], ["Si", 0.5, 0.8333, 0.16], ["Si", 0.5, 0.3333, 0.16], ["Si", 0.6667, 0.6667, 0.16], ["Si", 0.8333, 0.0, 0.16], ["Si", 0.6667, 0.1667, 0.16], ["Si", 0.8333, 0.5, 0.16], ["Si", 0.0, 0.8333, 0.16], ["Si", 0.0, 0.3333, 0.16], ["C", 1.0, 0.5, 0.1732], ["C", 0.1667, 0.8333, 0.1732], ["C", 0.0, 0.0, 0.1732], ["C", 0.1667, 0.3333, 0.1732], ["C", 0.3333, 0.6667, 0.1732], ["C", 0.3333, 0.1667, 0.1732], ["C", 0.5, 0.5, 0.1732], ["C", 0.6667, 0.8333, 0.1732], ["C", 0.5, 1.0, 0.1732], ["C", 0.6667, 0.3333, 0.1732], ["C", 0.8333, 0.6667, 0.1732], ["C", 0.8333, 0.1667, 0.1732], ["Si", 1.0, 0.5, 0.2133], ["Si", 0.1667, 0.8333, 0.2133], ["Si", 0.0, 0.0, 0.2133], ["Si", 0.1667, 0.3333, 0.2133], ["Si", 0.3333, 0.6667, 0.2133], ["Si", 0.3333, 0.1667, 0.2133], ["Si", 0.5, 0.5, 0.2133], ["Si", 0.6667, 0.8333, 0.2133], ["Si", 0.5, 1.0, 0.2133], ["Si", 0.6667, 0.3333, 0.2133], ["Si", 0.8333, 0.6667, 0.2133], ["Si", 0.8333, 0.1667, 0.2133], ["C", 0.1667, 0.6667, 0.2267], ["C", 0.3333, 0.0, 0.2267], ["C", 0.1667, 0.1667, 0.2267], ["C", 0.3333, 0.5, 0.2267], ["C", 0.5, 0.8333, 0.2267], ["C", 0.5, 0.3333, 0.2267], ["C", 0.6667, 0.6667, 0.2267], ["C", 0.8333, 0.0, 0.2267], ["C", 0.6667, 0.1667, 0.2267], ["C", 0.8333, 0.5, 0.2267], ["C", 0.0, 0.8333, 0.2267], ["C", 0.0, 0.3333, 0.2267], ["H", 0.1667, 0.6667, 0.2494], ["H", 0.3333, 0.0, 0.2494], ["H", 0.1667, 0.1667, 0.2494], ["H", 0.3333, 0.5, 0.2494], ["H", 0.5, 0.8333, 0.2494], ["H", 0.5, 0.3333, 0.2494], ["H", 0.6667, 0.6667, 0.2494], ["H", 0.8333, 0.0, 0.2494], ["H", 0.6667, 0.1667, 0.2494], ["H", 0.8333, 0.5, 0.2494], ["H", 0.0, 0.8333, 0.2494], ["H", 0.0, 0.3333, 0.2494], ["Si", 0.2602, 0.2509, 0.691], ["O", 0.8354, 0.6982, 0.6143], ["O", 0.3549, 0.8251, 0.8199], ["O", 0.1474, 0.8162, 0.6143], ["O", 0.3598, 0.9564, 0.9272], ["Si", 0.7644, 0.6338, 0.7326], ["Ta", 0.3235, 0.4555, 0.8859], ["O", 0.174, 0.8793, 0.9677], ["O", 0.814, 0.5516, 0.8505], ["O", 0.7266, 0.7548, 0.7193], ["O", 0.0524, 0.0473, 0.8673], ["O", 0.1635, 0.8539, 0.7777], ["Ta", 0.3021, 0.7778, 0.8573], ["O", 0.2366, 0.2607, 0.898], ["O", 0.3011, 0.2981, 0.7239], ["O", 0.2191, 0.078, 0.6894], ["Ta", 0.254, 0.9269, 0.6961], ["O", 0.2573, 0.823, 0.6659], ["O", 0.9392, 0.2373, 0.7832], ["O", 0.418, 0.1279, 0.7983], ["O", 0.8961, 0.7187, 0.7553], ["O", 0.4438, 0.0132, 0.7081], ["O", 0.6684, 0.3182, 0.6144], ["O", 0.1733, 0.3396, 0.9641], ["O", 0.1045, 0.7164, 0.8573], ["Ta", 0.5241, 0.3559, 0.6415], ["O", 0.3967, 0.3424, 0.6701], ["O", 0.6451, 0.24, 0.8794], ["O", 0.7855, 0.8165, 0.9242], ["O", 0.6176, 0.505, 0.7463], ["O", 0.876, 0.0059, 0.6615], ["Si", 0.5023, 0.3074, 0.9523], ["Ta", 0.3591, 0.2798, 0.8179], ["Ta", 0.6702, 0.1554, 0.641], ["O", 0.24, 0.4723, 0.7567], ["Ta", 0.6303, 0.8901, 0.7558], ["O", 0.8697, 0.2637, 0.6582], ["Ta", 0.8684, 0.6957, 0.9227], ["O", 0.425, 0.9524, 0.8752], ["O", 0.5248, 0.8154, 0.7085], ["Si", 0.0953, 0.1011, 0.8994], ["O", 0.5292, 0.0171, 0.6151], ["Si", 0.5819, 0.9874, 0.7023], ["O", 0.9142, 0.7675, 0.6675], ["O", 0.3547, 0.1773, 0.9669], ["Si", 0.0235, 0.0056, 0.8342], ["O", 0.8464, 0.6646, 0.9639], ["O", 0.8289, 0.9557, 0.7664], ["Si", 0.5875, 0.7096, 0.6978], ["Si", 0.8605, 0.5979, 0.6745], ["Si", 0.9486, 0.7167, 0.8552], ["O", 0.8315, 0.1525, 0.966], ["Ta", 0.6481, 0.4187, 0.872], ["O", 0.9174, 0.7696, 0.8843], ["Ta", 0.9879, 0.1919, 0.6455], ["O", 0.0367, 0.578, 0.7629], ["O", 0.3964, 0.3804, 0.7845], ["O", 0.9988, 0.5805, 0.6657], ["O", 0.9831, 0.3432, 0.7234], ["Si", 0.8419, 0.0672, 0.7918], ["O", 0.3697, 0.2008, 0.6165], ["Ta", 0.8112, 0.8278, 0.6411], ["O", 0.0075, 0.5137, 0.6134], ["Ta", 0.0409, 0.4006, 0.7573], ["O", 0.0338, 0.4967, 0.9637], ["Ta", 0.4202, 0.4769, 0.7463], ["O", 0.6613, 0.038, 0.92], ["O", 0.3241, 0.6673, 0.9645], ["O", 0.1261, 0.2553, 0.6758], ["O", 0.5176, 0.4846, 0.8816], ["O", 0.1358, 0.799, 0.7244], ["O", 0.3784, 0.5386, 0.9227], ["O", 0.97, 0.8327, 0.8308], ["O", 0.8247, 0.1542, 0.613], ["O", 0.1339, 0.4473, 0.904], ["O", 0.9611, 0.992, 0.9657], ["O", 0.9026, 0.038, 0.8211], ["O", 0.1761, 0.1006, 0.818], ["O", 0.6593, 0.8564, 0.9667], ["O", 0.5211, 0.4929, 0.6149], ["O", 0.7515, 0.5116, 0.9088], ["O", 0.7071, 0.4944, 0.6589], ["O", 0.9809, 0.0013, 0.6163], ["Ta", 0.1942, 0.4957, 0.9413], ["O", 0.4576, 0.5567, 0.7081], ["O", 0.5087, 0.4575, 0.9639], ["Ta", 0.5325, 0.0883, 0.9061], ["O", 0.9617, 0.1069, 0.9141], ["O", 0.5491, 0.2051, 0.6604], ["O", 0.341, 0.6362, 0.867], ["O", 0.0711, 0.7372, 0.9233], ["O", 0.6767, 0.8332, 0.6142], ["Si", 0.053, 0.732, 0.7548], ["Ta", 0.3582, 0.9423, 0.7889], ["O", 0.8284, 0.5733, 0.7085], ["O", 0.5292, 0.3314, 0.8393], ["O", 0.6278, 0.0147, 0.67], ["Ta", 0.8102, 0.9949, 0.9407], ["O", 0.6447, 0.3119, 0.9667], ["O", 0.1417, 0.0035, 0.9185], ["O", 0.5016, 0.2501, 0.9206], ["O", 0.5215, 0.6877, 0.7606], ["O", 0.3024, 0.3748, 0.8441], ["O", 0.3012, 0.6648, 0.6171], ["Si", 0.1908, 0.8988, 0.9338], ["O", 0.1303, 0.311, 0.6165], ["Ta", 0.1439, 0.6708, 0.6361], ["O", 0.6939, 0.0506, 0.7283], ["O", 0.6655, 0.0033, 0.7922], ["O", 0.639, 0.7282, 0.6657], ["O", 0.449, 0.9067, 0.76]]}, "definitions": "The barrier for holes is the channel's valence edge less the insulator's, and that for electrons is the insulator's conduction edge less the channel's. By our own rule, the glass's valence edge passes over one filled level for every 20 anions, which in oxides usually puts it 0.2 to 0.7 eV under the highest, and with nitrogen can put it further. Its conduction edge passes over up to as many empty levels that are spread over fewer than ten atoms.", "run_times": ["r²SCAN and HSE06 on the channel's crystal (8 atoms): 8 s on 16 vCPUs (Intel Xeon).", "melt, quench and vibrations of the glass with PET-MAD, 6 runs (99 atoms): 1,942 to 2,043 s each on 4 vCPUs (AMD EPYC).", "r²SCAN relaxation of the glass in the DFT code, 6 runs (99 atoms): 217 to 488 s each on 16 vCPUs (AMD EPYC, Intel Xeon).", "levels of the glass in the DFT code, once with HSE06 and twice with dielectric-dependent PBE0, 6 runs (99 atoms): 219 to 528 s each on 16 vCPUs (AMD EPYC, Intel Xeon).", "melt and quench of the insulator on the channel with PET-MAD, 10 runs (279 atoms): 925 to 2,031 s each on 16 vCPUs (AMD EPYC, Intel Xeon).", "r²SCAN relaxation of the stack in the DFT code, 10 runs (375 atoms): 217 to 557 s each on 16 vCPUs (AMD EPYC, Intel Xeon)."]}